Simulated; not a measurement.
{"formula": "La2InSb", "space_group": "Cmcm", "property": "Bader charges", "method": {"name": "r²SCAN+rVV10, with Bader's analysis of the density", "program": "our DFT code", "known_error": "In our tests on over 100 crystals, our DFT code's and VASP's mean charges of an element differed by 0.01 e in the median, and by about 0.3 e at most, in perchlorates, where our DFT code's match a calculation with all the electrons."}, "notes": ["Sites are numbered by element in the order of the structure's list, and are given only where an element's atoms differ by 0.05 e or more.", "A Bader charge is not an oxidation state: in a salt it's usually smaller, and in an alloy it also counts how the atoms share the space.", "Our own script averages the atoms' charges, and gives any maximum of the density on a bond between two like atoms of a non-metal or metalloid to those atoms.", "Electrons between the atoms, as in an electride, count as an atom's unless the density has a maximum there.", "The values leave out spin–orbit coupling."], "structure": {"cell": {"a": 4.719, "b": 25.408, "c": 4.568}, "sites": [["La", "4c", 0, 0.0636, 0.25], ["La", "4c", 0, 0.3153, 0.25], ["In", "4c", 0, 0.4623, 0.25], ["Sb", "4c", 0, 0.1885, 0.25]], "relaxed_in": "r²SCAN+rVV10", "starting_structure": "a calculated one from the Alexandria database"}, "values": {"mean_charges_e": {"La": 1.48, "In": -1.28, "Sb": -1.68}, "charges_of_unlike_sites_e": {"La1": 1.4, "La2": 1.57}, "mean_basin_volumes_Å3": {"La": 26.2, "In": 38.2, "Sb": 46.2}}, "ground_state": {"method": "r²SCAN+rVV10", "program": "our DFT code", "energy_above_hull_meV_per_atom": 37, "magnetic_order": "none"}, "run_times": {"this_property": ["Our DFT code, r²SCAN+rVV10 single point with Bader charges (8 atoms, 324 k-points): 17 s on 16 vCPUs (AMD EPYC)."]}}